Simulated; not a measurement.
{"material": "amorphous Si₆₂Ca₃₈ oxide", "nominal_atomic_percent": {"Ca": 14.5, "O": 61.83, "Si": 23.66}, "how_its_cells_were_made": "The learned potential PET-MAD-S 1.6 cooled 6 melts of about 101 atoms (starting temperature 3200 to 4200 K) at 71 to 92 K/ps, with its pressure corrected to DFT's, to 45% of their starting temperature, and then to 300 K in a few ps. VASP, in r²SCAN+rVV10 without spin, then relaxed each glass's atoms and volume at 0 K. Springs kept the hot anions from pairing. So fast a quench leaves more disorder than a real glass has, and the composition may really crystallise or unmix.", "cell": "Number 1 of 6. One cell's values scatter about the glass's.", "atoms_in_the_cell": {"Ca": 15, "O": 63, "Si": 24}, "structure": {"method": "A learned potential's quench, last relaxed in r²SCAN+rVV10 by our DFT code.", "cubic_cell_side_angstrom": 11.282, "positions_angstrom": {"Ca": [[7.87, 8.81, 7.22], [1.34, 2.28, 5.68], [0.09, 9.42, 7.47], [3.72, 7.95, 1.27], [7.21, 6.33, 1.0], [9.34, 10.63, 10.52], [3.13, 11.23, 7.07], [2.33, 4.08, 8.37], [0.17, 8.78, 1.68], [3.69, 4.82, 2.93], [0.87, 2.55, 2.15], [4.15, 1.71, 10.73], [6.43, 0.46, 7.93], [6.16, 1.51, 3.4], [4.88, 7.18, 9.04]], "O": [[6.08, 8.51, 4.75], [9.82, 8.68, 5.99], [11.26, 10.82, 0.75], [2.84, 8.66, 9.3], [2.66, 6.2, 8.87], [8.86, 5.17, 0.34], [0.93, 11.12, 9.6], [2.23, 8.21, 2.95], [11.2, 5.49, 4.35], [3.64, 3.79, 10.37], [5.62, 2.43, 8.82], [8.16, 10.95, 6.63], [10.08, 8.36, 11.23], [4.79, 3.33, 4.18], [1.68, 7.04, 11.27], [6.83, 7.62, 10.49], [7.44, 8.34, 2.47], [6.8, 9.86, 9.07], [3.85, 11.18, 9.28], [1.34, 4.47, 6.38], [0.42, 7.78, 9.1], [0.08, 4.99, 10.66], [5.03, 10.34, 6.44], [7.46, 11.13, 2.82], [6.28, 2.16, 5.89], [7.4, 3.32, 2.39], [9.26, 3.79, 9.38], [9.54, 6.39, 9.35], [2.5, 10.08, 0.13], [1.86, 3.74, 3.95], [10.3, 0.72, 5.26], [1.2, 10.83, 5.96], [1.99, 4.66, 1.33], [5.6, 7.85, 7.13], [10.11, 3.14, 2.84], [3.56, 1.81, 6.04], [10.53, 1.71, 10.08], [11.21, 6.23, 1.74], [5.75, 1.78, 1.11], [6.1, 4.22, 0.31], [5.36, 9.44, 2.34], [11.06, 9.89, 3.85], [10.17, 7.66, 3.46], [8.85, 2.2, 6.76], [4.52, 6.23, 11.28], [1.12, 0.97, 3.73], [0.91, 8.04, 5.29], [1.98, 1.38, 0.33], [5.2, 6.8, 2.75], [8.15, 3.66, 4.74], [2.52, 6.14, 4.55], [8.23, 2.42, 0.11], [7.24, 10.02, 0.38], [8.22, 1.09, 9.23], [9.54, 9.04, 8.79], [7.17, 4.14, 7.27], [4.61, 4.0, 6.92], [4.84, 9.21, 10.78], [1.26, 2.05, 8.12], [8.87, 5.46, 3.04], [5.58, 5.05, 9.17], [3.5, 8.45, 5.4], [10.48, 0.36, 7.81]], "Si": [[6.89, 2.88, 0.88], [3.51, 9.9, 10.13], [4.83, 4.79, 10.67], [1.87, 7.32, 9.63], [8.96, 2.29, 9.93], [6.97, 9.91, 2.0], [1.38, 4.97, 4.87], [10.37, 6.08, 3.12], [5.01, 8.8, 5.99], [7.67, 3.09, 6.14], [0.2, 1.14, 8.87], [5.79, 3.84, 8.1], [2.33, 7.78, 4.49], [0.96, 5.61, 0.62], [9.7, 5.08, 10.31], [10.72, 8.53, 4.71], [5.95, 8.12, 3.22], [10.12, 7.86, 9.72], [0.33, 11.22, 4.63], [6.51, 9.16, 10.45], [4.71, 2.87, 5.71], [8.75, 3.81, 3.21], [9.37, 0.67, 6.6], [1.29, 11.28, 11.27]]}}, "density": {"method": "The volume that VASP's r²SCAN+rVV10 gave after the learned potential's quench.", "known_error": "It was 4% from the measured density (root mean square) in 45 oxide glasses and dense films.", "g_per_cm3": 2.64}, "thermal_conductivity": {"method": "Calculated by the harmonic theory of Allen and Feldman, in r²SCAN+rVV10 without spin, by our plane-wave PAW DFT code. That relaxed the cell's atoms again at its volume, to 0.003 eV/Å, and found its force constants by perturbation theory, at 500 eV and Γ. They were interpolated to 4×4×4 wavevectors, with the long-ranged forces of the Born charges. A mode's diffusivity sums its couplings to the others by the heat flux, and we gave that sum's delta function a Gaussian's standard deviation of 1.3 meV, which is four spacings of the lower half of the modes. The modes have Bose–Einstein statistics, and the structure is frozen at every temperature. Anharmonicity, the long free paths of sound waves, any electrons' heat and a film's interfaces are left out.", "known_error": "It usually reads low, and it failed its check on films. For about 55 bulk oxide glasses at room temperature, it gave a median 0.8 of the measured value, and 0.65 to 1.1 for eight in ten. About a quarter of those were measured as diffusivities, which we multiplied by our own heat capacities. For 19 oxide and nitride films the median was 0.8 too, but that range was 0.5 to 1.6, and it predicted the changes between one laboratory's films no better than assuming none. In–Zn and In–Ga–Zn oxides read 0.45 to 0.75, and no oxide of Hf or Zr could be checked. Other temperatures are nearly unchecked, and the cold values can be much lower still, as Si₃N₄'s was at 100 K.", "at_300_k_w_per_m_k": 0.75, "along_x_y_and_z_at_300_k_w_per_m_k": [0.685, 0.76, 0.807], "by_temperature_w_per_m_k": {"100 K": 0.405, "150 K": 0.548, "200 K": 0.64, "250 K": 0.704, "300 K": 0.75, "400 K": 0.813, "500 K": 0.852, "600 K": 0.878}}, "dielectric_response": {"method": "Perturbation theory in r²SCAN+rVV10 by our DFT code, on a shifted 2×2×2 mesh, with the ions' part from the harmonic modes at Γ. One soft mode can dominate that part in a cell.", "known_error": "These weren't themselves checked against measurements. In 356 oxide cells both constants were a median 2% above those of a method in VASP, whose static constant erred by about 25% against measured oxides. That one was 1.6 to 1.8 times too high for five of nine films with much La or Zr, and only 0.4 to 0.6 of the four highest measured constants, those of Nb₂O₅, SrTa₂O₆, LaLuO₃ and a bismuth borate.", "electronic_dielectric_constant": 2.53, "static_dielectric_constant": 6.97, "mean_born_charges_e": {"Ca": 2.35, "O": -1.72, "Si": 3.05}}, "run_times": ["r²SCAN+rVV10 relaxation, perturbation theory with a field and Allen–Feldman sums in our DFT code (102 atoms): 444 s on 16 vCPUs (AMD EPYC)."]}